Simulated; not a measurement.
{"material": "amorphous SiO₂/largely crystalline HfO₂ with an oxide layer of 75% Ce and 25% Eu", "family": "dipole layers between amorphous silica and largely crystalline hafnia", "design": {"dopant": "Eu", "codopant": "Ce", "share": 75}, "added_cations_1e14_per_cm2": {"Ce": 5.44, "Eu": 1.81}, "method": "Learned potentials made this structure. NEP89 quenched the two films, and PET-MAD relaxed them, and then, with every mass set to 25 u, melted the middle of the stack at 5000 K, held it at 3200 K for 4.5 ps, cooled it to 1400 K in 9 ps and then to 100 K, and relaxed it. r²SCAN in VASP at 420 eV (PAW, Γ point, dipole correction) then relaxed it for up to 12 steps, towards 0.12 eV/Å. Atoms tagged 0 stayed where the potentials put them, and those tagged 2 moved as one body. A threshold shift is the vacuum step of a blank, which is the same stack with a layer of HfO₂, less this stack's. The learned potential is poor for open 4f shells, so it melted Y in place of Eu, and only the DFT relaxation tells the two apart. There Eu is trivalent, with its 4f electrons held in the core, so their levels are left out of the gap. Our DFT code has no PAW file of Eu, Gd or Yb with 4f in the core, so VASP calculated these cells. The undoped ones are our DFT code's.", "check_against_measurements": "This method missed its check: for six elements, differences between mean shifts were 0.32 V off, where 0.25 was allowed and predicting no change gives 0.44. That supports a large change's direction, and not its size. The other quantities are unchecked. No measured shift was compared for Ce. No measured shift was compared for Eu.", "limits": "There is no silicon channel, gate metal or fixed charge, and the layer was put at the interface by hand. The potentials have no explicit long-range electrostatics. PET-MAD's energies favour large dipoles more than r²SCAN's do, so it probably exaggerates differences between layers. The slab's free faces can set its gap. The melt's height is fixed by an assumed volume for each oxide, which the added thickness mostly repeats.", "note": "This is one small glass. Its step scatters from glass to glass by 0.6 to 1.2 V, depending on the layer, so only the mean of many is a prediction. A state's shares are of its weight inside VASP's PAW spheres, and another division would give other shares.", "zero_of_the_shifts": "The blank only adds HfO₂ to HfO₂, which should shift nothing, yet its vacuum step lies 0.26 ± 0.05 V from that of the stack with no layer, for an unknown cause. So the zero of these shifts is unsure by about that much, and those from the blank were mostly more negative than the measured ones.", "threshold_shift_of_all_cells_V": {"mean": -0.483, "standard_error": 0.062, "cells": 123, "mean_from_the_stack_with_no_layer": -0.203}, "r2SCAN": {"vacuum_step_hafnia_less_silica_eV": -0.664, "slab_gap_eV": 1.724, "highest_filled_state_shares": {"O": 0.85, "Si": 0.0, "Hf": 0.05, "Eu": 0.01, "Ce": 0.09}, "lowest_empty_state_shares": {"O": 0.01, "Si": 0.0, "Hf": 0.0, "Eu": 0.0, "Ce": 0.98}, "threshold_shift_V": -0.565, "largest_force_left_eV_per_angstrom": 0.36, "dopants": {"Ce": {"effective_coordination_number": 5.03, "oxygen_bond_angstrom": 2.214, "share_of_its_oxygens_on_Si": 0.07, "share_of_its_oxygens_on_Hf": 0.83}, "Eu": {"effective_coordination_number": 6.23, "oxygen_bond_angstrom": 2.344, "share_of_its_oxygens_on_Si": 0.45, "share_of_its_oxygens_on_Hf": 0.55}}, "Si_O_Si_bridges": 43, "oxygens_on_one_Si": 10, "O_O_bonds": 0}, "structure_from_the_learned_potentials": {"cell_angstrom": [10.5, 10.5, 30.0], "elements": "O Si O O Si Si O O O O O Si O Si O Si O O Si O O O O Si Si O Si O Si O Si O O O Si Si O O Si O O O Si O Si O Si Si Si O O O Si Si O O O Si O O O O O O O Si O O O O O O O O O Hf Hf O O O O O O O O Hf O O O O O O O Hf O O O O O O Hf Hf O O O O Hf O Hf Hf O O O Hf Hf O O O O Hf O O O Hf O Hf O O O Hf Hf Hf O Hf O Hf O Hf Hf Hf Hf O O Hf Eu O Ce O O O Ce O O O Ce O O O O O O Ce Eu Ce O Ce O", "tags": "10000011001001100010110110111100101010111001000100110000111000100000101021221112222212211222121221111221111112211112122111212222222222111122111111111111111111111111111", "positions_angstrom": [[8.321, 9.54, 9.891], [5.124, 1.172, 6.492], [5.323, 3.706, 8.83], [8.865, 1.651, 6.195], [7.66, 2.62, 6.714], [10.136, 1.412, 7.165], [7.562, 1.526, 12.708], [3.652, 0.456, 10.653], [8.237, 4.099, 6.461], [4.528, 6.225, 8.836], [0.286, 8.393, 12.687], [8.641, 9.618, 8.322], [7.549, 8.554, 5.47], [6.176, 1.178, 11.953], [1.402, 2.009, 10.256], [0.167, 6.698, 8.856], [8.772, 8.165, 7.62], [3.753, 8.69, 9.297], [2.867, 9.962, 9.66], [9.89, 0.076, 8.043], [0.499, 4.156, 10.503], [4.925, 1.728, 12.834], [0.75, 8.021, 8.06], [9.459, 9.348, 12.92], [9.719, 9.847, 16.09], [2.434, 0.303, 8.356], [7.178, 9.0, 10.929], [8.158, 8.626, 12.208], [1.134, 7.932, 11.365], [3.189, 4.212, 10.125], [5.025, 7.752, 8.881], [9.002, 6.321, 5.652], [6.196, 1.964, 10.556], [10.246, 2.674, 8.194], [9.132, 1.792, 12.381], [6.013, 2.256, 9.027], [9.858, 0.305, 12.298], [3.163, 4.462, 7.433], [10.448, 2.737, 9.843], [2.335, 3.063, 12.391], [6.162, 10.093, 11.577], [3.552, 1.296, 6.112], [1.809, 5.321, 7.13], [9.323, 9.557, 14.497], [9.44, 5.14, 6.68], [1.423, 5.681, 8.683], [2.34, 0.419, 6.746], [1.973, 3.493, 10.881], [8.935, 7.883, 6.011], [7.305, 10.165, 7.597], [1.677, 9.344, 10.668], [9.759, 2.746, 13.506], [4.047, 4.688, 8.825], [1.264, 8.144, 6.511], [5.156, 1.198, 8.13], [0.493, 4.634, 6.41], [6.215, 7.984, 10.047], [2.806, 6.132, 13.192], [9.233, 2.255, 10.784], [9.471, 5.82, 8.157], [0.996, 1.225, 6.34], [10.416, 8.448, 5.607], [8.91, 6.519, 15.315], [2.024, 6.709, 6.264], [6.22, 2.295, 6.002], [6.49, 9.203, 6.549], [7.465, 2.416, 8.318], [5.609, 8.139, 7.405], [0.053, 7.196, 10.382], [2.268, 9.375, 6.223], [3.89, 5.023, 17.693], [5.518, 10.246, 5.814], [4.369, 5.012, 24.48], [5.452, 4.963, 20.77], [6.854, 10.26, 22.712], [8.329, 3.261, 24.099], [9.471, 6.825, 20.341], [8.22, 8.414, 20.713], [6.718, 5.561, 16.67], [1.604, 3.258, 22.713], [4.372, 8.51, 24.476], [6.851, 3.262, 22.716], [9.576, 3.269, 22.512], [4.372, 1.51, 24.477], [5.427, 8.485, 20.896], [5.739, 5.012, 23.006], [4.329, 10.263, 22.519], [7.951, 7.228, 18.439], [7.757, 2.65, 20.114], [1.604, 6.757, 22.715], [1.929, 1.506, 24.527], [9.624, 1.513, 24.465], [5.088, 2.382, 15.629], [0.49, 5.008, 22.998], [0.249, 6.864, 18.793], [7.183, 8.512, 24.528], [1.928, 5.005, 24.528], [10.406, 1.479, 20.855], [0.033, 3.138, 18.651], [3.484, 4.314, 15.266], [3.81, 3.112, 16.915], [0.494, 8.507, 22.996], [4.325, 6.763, 22.521], [7.563, 3.116, 17.488], [5.423, 7.001, 18.821], [7.899, 0.004, 19.368], [3.962, 3.174, 20.383], [2.957, 7.172, 14.458], [4.941, 3.54, 13.98], [0.494, 1.507, 22.995], [7.184, 1.51, 24.526], [5.457, 1.572, 20.756], [8.333, 9.365, 16.783], [6.656, 1.567, 18.957], [4.209, 6.734, 20.396], [1.929, 8.509, 24.527], [0.28, 8.506, 20.877], [6.853, 6.76, 22.717], [1.606, 10.258, 22.71], [1.407, 8.569, 18.314], [5.141, 2.969, 18.642], [5.492, 10.259, 18.747], [9.622, 5.013, 24.472], [9.553, 3.336, 20.403], [9.624, 8.509, 24.468], [8.33, 6.759, 24.1], [4.324, 3.266, 22.522], [9.577, 6.762, 22.511], [7.182, 5.01, 24.53], [3.074, 3.257, 24.106], [8.33, 10.259, 24.097], [5.741, 1.51, 23.005], [9.58, 10.261, 22.511], [3.076, 10.257, 24.103], [2.865, 1.536, 20.796], [7.641, 7.493, 16.434], [0.262, 5.034, 20.823], [6.755, 8.696, 19.346], [3.076, 6.757, 24.106], [5.742, 8.511, 23.005], [9.56, 10.128, 20.436], [2.881, 8.12, 19.727], [0.081, 10.114, 18.733], [1.026, 1.429, 17.924], [1.213, 3.292, 14.499], [10.232, 0.848, 16.424], [1.54, 4.971, 18.646], [5.767, 7.951, 15.938], [2.013, 2.33, 16.421], [4.125, 5.227, 12.958], [8.304, 4.136, 15.657], [2.389, 7.035, 11.83], [6.785, 4.144, 14.208], [2.944, 5.099, 20.312], [3.801, 10.328, 20.196], [1.877, 1.034, 14.122], [8.373, 5.138, 20.065], [2.472, 10.437, 18.274], [2.174, 6.957, 17.132], [2.583, 2.979, 18.764], [0.416, 8.747, 16.406], [6.665, 4.922, 18.759], [0.66, 6.672, 15.339], [4.264, 6.574, 16.246], [1.406, 5.384, 13.623], [2.596, 0.717, 12.446], [0.051, 4.555, 15.96]]}, "structure_after_r2SCAN": {"cell_angstrom": [10.5, 10.5, 30.0], "elements": "O Si O O Si Si O O O O O Si O Si O Si O O Si O O O O Si Si O Si O Si O Si O O O Si Si O O Si O O O Si O Si O Si Si Si O O O Si Si O O O Si O O O O O O O Si O O O O O O O O O Hf Hf O O O O O O O O Hf O O O O O O O Hf O O O O O O Hf Hf O O O O Hf O Hf Hf O O O Hf Hf O O O O Hf O O O Hf O Hf O O O Hf Hf Hf O Hf O Hf O Hf Hf Hf Hf O O Hf Eu O Ce O O O Ce O O O Ce O O O O O O Ce Eu Ce O Ce O", "tags": "10000011001001100010110110111100101010111001000100110000111000100000101021221112222212211222121221111221111112211112122111212222222222111122111111111111111111111111111", "positions_angstrom": [[8.274, 9.56, 9.884], [5.124, 1.172, 6.492], [5.323, 3.706, 8.83], [8.865, 1.651, 6.195], [7.66, 2.62, 6.714], [10.136, 1.412, 7.165], [7.299, 1.528, 12.704], [3.601, 0.422, 10.668], [8.237, 4.099, 6.461], [4.528, 6.225, 8.836], [0.136, 8.525, 12.611], [8.641, 9.618, 8.322], [7.549, 8.554, 5.47], [5.942, 1.133, 11.927], [1.332, 1.979, 10.341], [0.167, 6.698, 8.856], [8.772, 8.165, 7.62], [3.753, 8.69, 9.297], [2.845, 9.946, 9.649], [9.89, 0.076, 8.043], [0.484, 4.146, 10.505], [4.657, 1.604, 12.795], [0.75, 8.021, 8.06], [9.246, 9.357, 12.858], [9.133, 9.736, 16.033], [2.434, 0.303, 8.356], [7.098, 8.995, 10.881], [8.016, 8.536, 12.148], [0.982, 8.01, 11.327], [3.172, 4.175, 10.112], [5.025, 7.752, 8.881], [9.002, 6.321, 5.652], [6.068, 1.967, 10.56], [10.246, 2.674, 8.194], [8.842, 1.828, 12.31], [6.013, 2.256, 9.027], [9.539, 0.338, 12.274], [3.163, 4.462, 7.433], [10.395, 2.733, 9.86], [2.377, 3.088, 12.418], [6.05, 10.063, 11.51], [3.552, 1.296, 6.112], [1.809, 5.321, 7.13], [9.008, 9.4, 14.42], [9.44, 5.14, 6.68], [1.423, 5.681, 8.683], [2.34, 0.419, 6.746], [1.956, 3.48, 10.896], [8.935, 7.883, 6.011], [7.305, 10.165, 7.597], [1.589, 9.361, 10.586], [9.349, 2.879, 13.398], [4.047, 4.688, 8.825], [1.264, 8.144, 6.511], [5.156, 1.198, 8.13], [0.493, 4.634, 6.41], [6.205, 7.943, 10.012], [2.377, 6.195, 13.236], [9.111, 2.286, 10.728], [9.471, 5.82, 8.157], [0.996, 1.225, 6.34], [10.416, 8.448, 5.607], [8.293, 6.335, 15.283], [2.024, 6.709, 6.264], [6.22, 2.295, 6.002], [6.49, 9.203, 6.549], [7.465, 2.416, 8.318], [5.609, 8.139, 7.405], [-0.051, 7.216, 10.353], [2.268, 9.375, 6.223], [3.426, 4.777, 17.585], [5.518, 10.246, 5.814], [3.386, 4.778, 24.334], [4.513, 4.712, 20.61], [5.871, 10.026, 22.566], [7.346, 3.027, 23.953], [8.534, 6.566, 20.202], [7.296, 8.15, 20.597], [5.833, 5.554, 16.323], [0.621, 3.024, 22.567], [3.389, 8.276, 24.33], [5.868, 3.028, 22.57], [8.593, 3.035, 22.366], [3.389, 1.276, 24.33], [4.485, 8.215, 20.789], [4.756, 4.778, 22.86], [3.346, 10.029, 22.373], [7.075, 7.022, 18.304], [6.925, 2.432, 19.739], [0.621, 6.523, 22.569], [0.946, 1.272, 24.38], [8.641, 1.279, 24.319], [4.652, 2.449, 15.487], [-0.492, 4.774, 22.852], [-0.708, 6.63, 18.608], [6.2, 8.278, 24.381], [0.946, 4.771, 24.382], [9.442, 1.257, 20.774], [-0.698, 2.883, 18.578], [2.82, 4.149, 15.146], [3.197, 2.94, 16.738], [-0.489, 8.273, 22.85], [3.342, 6.529, 22.375], [7.167, 3.523, 17.175], [4.507, 6.796, 18.699], [6.968, -0.324, 19.209], [3.061, 3.053, 20.182], [2.4, 7.187, 14.551], [4.299, 3.503, 13.786], [-0.489, 1.273, 22.849], [6.202, 1.276, 24.38], [4.559, 1.306, 20.726], [7.701, 9.221, 16.559], [5.621, 1.156, 19.093], [3.286, 6.459, 20.283], [0.946, 8.275, 24.381], [-0.636, 8.302, 20.635], [5.87, 6.526, 22.571], [0.624, 10.024, 22.564], [0.451, 8.34, 18.449], [4.429, 2.651, 18.462], [4.523, 9.935, 18.697], [8.639, 4.779, 24.326], [8.681, 3.115, 20.252], [8.641, 8.275, 24.321], [7.347, 6.525, 23.954], [3.341, 3.032, 22.375], [8.594, 6.528, 22.365], [6.199, 4.776, 24.384], [2.092, 3.023, 23.959], [7.347, 10.025, 23.951], [4.758, 1.276, 22.859], [8.597, 10.027, 22.365], [2.093, 10.023, 23.957], [1.965, 1.407, 20.577], [6.955, 7.39, 16.347], [-0.705, 4.833, 20.694], [5.808, 8.401, 19.263], [2.093, 6.523, 23.959], [4.759, 8.277, 22.858], [8.622, 9.926, 20.288], [1.949, 7.893, 19.784], [-0.77, 10.018, 18.659], [0.37, 1.248, 17.817], [0.767, 3.253, 14.477], [9.584, 0.755, 16.32], [0.628, 4.785, 18.312], [5.101, 8.073, 16.131], [1.477, 1.992, 16.27], [3.731, 5.357, 13.061], [7.513, 4.194, 15.281], [2.201, 7.125, 11.859], [6.156, 4.132, 13.74], [2.026, 4.869, 20.108], [2.812, 10.062, 20.144], [1.346, 1.035, 13.854], [7.42, 4.918, 19.964], [1.63, 10.162, 18.267], [1.502, 6.821, 17.25], [1.868, 2.827, 18.506], [-0.218, 8.646, 16.483], [5.854, 4.689, 18.501], [0.138, 6.698, 15.3], [3.665, 6.56, 16.346], [0.962, 5.405, 13.488], [2.423, 0.654, 12.41], [-0.071, 4.622, 16.182]]}, "run_times": ["melt and quench of 2 cells with the learned potential PET-MAD, 64 runs (167 atoms): 2,068 to 5,262 s each on 4 vCPUs (AMD EPYC, Intel Xeon).", "r²SCAN relaxation in VASP, 128 runs (167 atoms): 1,281 to 13,931 s each on 16 vCPUs (AMD EPYC, Intel Xeon).", "HSE06 single point in VASP, 4 runs (167 atoms): 1,666 to 3,541 s each on 16 vCPUs (AMD EPYC, Intel Xeon)."]}